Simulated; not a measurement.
{"formula": "PrFe(CN)6·4H2O", "space_group": "Cmcm", "property": "refractive index and optical absorption", "method": {"name": "r²SCAN+rVV10 by independent particles, moved to HSE06's gap, without excitons, local fields, phonons or spin–orbit coupling", "program": "our DFT code", "known_error": "We have no test on magnets or with 4f electrons held in the core, and in our tests on 54 other crystals with direct gaps over 1.2 eV, it missed the refractive index measured below the gap by 3% on average."}, "notes": ["The onsets share the error of HSE06's gap. In our tests on 44 magnetic insulators of 3d metals, HSE06 missed the measured gap, mostly an edge of absorption, by 0.7 eV on average, and was usually too wide.", "Coordinates of k are in the reciprocal axes of the conventional cell.", "The remaining notes are on the crystal's structure and ground state.", "Pr is calculated as trivalent, with its 4f electrons held in the core, so their moment and levels are left out. Its PAW file is pslibrary's, regenerated with an added f projector that was set by agreement with VASP.", "Pr's filled 4f level can really lie above the anions' bands, and narrow the gap greatly.", "Without a U, the gap in r²SCAN+rVV10 of a compound with moments on an open d shell can be several times too narrow.", "r²SCAN+rVV10 can choose the wrong magnetic order, or give one to a crystal that really has none."], "caution": "Some of these results are doubtful; see the notes after them.", "values": {"refractive_index_at_long_wavelengths": 1.64, "electronic_permittivity": 2.68, "refractive_index_at_589_nm": 1.66, "refractive_index_at_589_nm_by_polarisation": {"along a": 1.68, "along b": 1.66, "along c": 1.65}, "birefringence_at_long_wavelengths": 0.023, "birefringence_at_589_nm": 0.027, "abbe_number": 33, "onset_of_direct_absorption_at_1_per_μm_eV": 3.13, "onset_above_band_gap_eV": 0.19, "onset_of_direct_absorption_at_10_per_μm_eV": 4.65, "direct_absorption_at_589_nm_per_μm": 0, "efficiency_of_an_ideal_solar_cell_0.5_μm_thick_by_direct_absorption_percent": 1.3}, "structure": {"cell": {"a": 7.508, "b": 12.775, "c": 13.543}, "sites": [["Pr", "4c", 0, 0.3199, 0.25], ["Fe", "4a", 0, 0, 0], ["C", "8f", 0, 0.1381, 0.051], ["C", "16h", 0.1831, 0.0437, 0.5877], ["O", "8f", 0, 0.3488, 0.6032], ["O", "8g", 0.2403, 0.7035, 0.25], ["N", "8f", 0, 0.2229, 0.0826], ["N", "16h", 0.2019, 0.4287, 0.1388], ["H", "8f", 0, 0.3159, 0.5384], ["H", "8f", 0, 0.4236, 0.5923], ["H", "16h", 0.1683, 0.3139, 0.692]], "relaxed_in": "r²SCAN+rVV10", "starting_structure": "a measured one from the Crystallography Open Database"}, "ground_state": {"method": "r²SCAN+rVV10", "program": "our DFT code", "energy_above_hull_meV_per_atom": 259, "magnetic_order_without_4f_moments": "antiferromagnetic", "kind_of_order_is_decided_in_this_method": false}, "notes_on_the_results": {"notes": ["Every transition is moved up by 2.15 eV, which makes the least direct gap 3.03 eV, as in HSE06. The band gap in HSE06 is 2.95 eV, and without phonons nothing is absorbed between the two.", "The transition across r²SCAN+rVV10's least direct gap, at the zone-boundary point k = (0, 1, 0), is forbidden or nearly so: its Kane energy 2|p|²/m is under 0.01 eV. No transition at that point up to 3.0 eV higher has a mean Kane energy of 1 eV.", "Some polarisation reaches 1 per μm at 3.11 eV, and each has done so by 3.74 eV. But they don't all reach it at once until 4.71 eV. By axis, it is first reached at 3.11 eV along a, 3.12 eV along b and 3.74 eV along c.", "Up to 10 eV, the mean ε₂, smoothed by 0.1 eV, has peaks of 0.73 at 4.7 eV, 0.79 at 5.6 eV and 0.50 at 7.0 eV.", "Sunlight (AM1.5G) offers 2.2 mA/cm² above the band gap of 2.95 eV, of which a film 500 nm thick on a mirror, with no reflection at its front, absorbs 0.5 by direct transitions. With only the radiative loss of a perfect absorber with that gap, a film's efficiency would be 1.3%. That is as uncertain as the absorption near the edge.", "The shift exceeds the gap that it corrects, so the strength of the absorption near the edge is uncertain. Where that absorption is strong, the index is uncertain too, even at long wavelengths. In a magnet one shift for all transitions is crude, and those within an ion's own shell, which colour many such crystals, are missing. The 4f electrons of Pr are held in the core, so every transition from or to them is missing, and the real crystal can absorb light below these onsets.", "The remaining notes are on the crystal's structure and ground state.", "The magnetic order is undecided, since the lowest states are too close to rank with confidence.", "The gap depends on the order: in r²SCAN+rVV10 and on the same k-points, another state, with a net moment of 1.0 μB per formula unit, has a gap that is 0.10 eV narrower."]}, "run_times": {"this_property": ["Our DFT code, HSE06 single point with band energies (52 atoms, 16 k-points, bands at 4 k-points, spin-polarised): 9.2 min on 32 vCPUs (Intel Xeon).", "Our DFT code, r²SCAN+rVV10 single point with independent-particle optics (52 atoms, 75 k-points, 277 bands, k·p interpolation between the k-points, spin-polarised): 2.4 min on 16 vCPUs (AMD EPYC).", "Our DFT code, r²SCAN+rVV10 single point with independent-particle optics (52 atoms, 75 k-points, 1 k-point for the optics, 85 empty bands, spin-polarised): 2.3 min on 16 vCPUs (AMD EPYC).", "Together these used 6.2 vCPU-hours."]}}